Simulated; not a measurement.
{"formula": "CuSnF5", "space_group": "C2/c", "property": "infrared spectrum", "method": {"name": "r²SCAN, from the harmonic vibrations at Γ and the Born charges", "program": "dft", "known_error": "In our tests of r²SCAN on 200 measured infrared and Raman lines of 41 crystals, half of the frequencies were within 1.6% and nine in ten within 7%, soft ones worst, but no intensity was compared with a measurement."}, "notes": ["By symmetry, the optical modes are 8Ag + 10Bg, seen in Raman spectra alone; and 10Au + 11Bu, seen in infrared spectra alone.", "Only a few kinds of bond are examined in naming a mode's motion, so it may also stretch others.", "The lines are at their harmonic, transverse frequencies. Stability away from Γ wasn't calculated. Intensities are areas, averaged over directions and for a mole of the formula as it's written. A relative one has the largest as 100, and is null where symmetry forbids the line. Brackets give the direction of the field that is absorbed. Only the main shares of the kinetic energy are given.", "The values leave out spin–orbit coupling.", "The remaining notes are on the crystal's structure and ground state.", "r²SCAN puts Cu's and Ag's filled d levels too high, so such a compound's gap is typically 1 to 2 eV too narrow, and can close."], "caution": "Some of these results are doubtful; see the notes after them.", "structure": {"cell": {"a": 8.682, "b": 6.69, "c": 8.032, "beta": 117.47}, "sites": [["Cu", "4e", 0, 0.503, 0.25], ["Sn", "4a", 0, 0, 0], ["F", "4e", 0, 0.9272, 0.25], ["F", "8f", 0.0408, 0.2813, 0.4671], ["F", "8f", 0.2479, 0.4447, 0.8627]], "relaxed_in": "r²SCAN", "starting_structure": "a calculated one from the Alexandria database"}, "values": {"infrared_active_lines": 21, "strongest_line_cm-1": null}, "ground_state": {"method": "r²SCAN", "program": "dft", "energy_above_hull_meV_per_atom": 95, "magnetic_order": "none"}, "notes_on_the_results": {"notes": ["In r²SCAN the gap is only 0.10 eV, just under our limit of 0.1 eV, below which the response to a field may not be converged. So the spectrum's numbers are only as calculated, and none but the number of lines counts as a value.", "The Born charges, as means over directions and each element's atoms, are 0.86 for Cu, 3.77 for Sn and −0.93 for F. A line's dipole needn't follow from the mean Born charges, since their principal values run from 0.54 to 1.46 for Cu, from 2.88 to 4.64 for Sn and from −2.36 to −0.20 for F.", "The lowest frequency is too near zero to tell whether the crystal would distort, since for such a vibration a real one under 20 cm⁻¹ can't be told from an imaginary one.", "The highest longitudinal wave lies at 588 cm⁻¹."]}, "run_times": {"this_property": ["r²SCAN DFPT Γ-point phonons, permittivity and Born charges with their ground state (14 atoms, 192 k-points, 256-point k-mesh for the field's response in a reduced basis): 20 min on 16 vCPUs (AMD EPYC).", "r²SCAN DFPT permittivity and Born charges with their ground state (14 atoms, 720 k-points, 5,184-point k-mesh for the field's response in a reduced basis): 29 min on 32 vCPUs (AMD EPYC).", "Together these used 21 vCPU-hours."]}}